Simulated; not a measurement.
{"formula": "CsGdHgSe3", "space_group": "Cmcm", "property": "electronic permittivity and Born charges", "method": {"name": "HSE06 perturbation theory, with the ions held, on the structure from r²SCAN+rVV10, in its magnetic order and averaged over that order's domains", "program": "dft", "known_error": "In our tests of HSE06 on 15 magnetic insulators, beside four in which it gave no value or didn't finish, the electronic permittivity was typically 6% from the measured one, and no crystal's mean error was much over 10%, except in two compounds of Eu, whose values were 20 and 51% too high."}, "notes": ["The indices and the reflectance, at normal incidence, hold well below the gap and above the vibrations, and the polarisability is by Clausius and Mossotti's relation. A single permittivity is a mean over directions, and the single index and the reflectance follow from the mean electronic permittivity. The principal indices are listed lowest first, and the birefringence is their spread.", "Tensors have x along a and y in the plane of a and b, and a Born tensor is that of the atom at its site's listed position, with a row for each direction of the field. An element's sites are numbered in the structure's order.", "The structure's stability wasn't tested in HSE06.", "The values leave out spin–orbit coupling.", "The remaining notes are on the crystal's structure and ground state.", "The gap in r²SCAN+rVV10 is typically 20 to 30% too narrow, by our tests.", "r²SCAN+rVV10 can choose the wrong magnetic order, or give one to a crystal that really has none."], "caution": "Some of these results are doubtful; see the notes after them.", "structure": {"cell": {"a": 4.27, "b": 15.812, "c": 11.096}, "sites": [["Cs", "4c", 0, 0.2564, 0.25], ["Gd", "4a", 0, 0, 0], ["Hg", "4c", 0, 0.5479, 0.25], ["Se", "4c", 0, 0.9395, 0.25], ["Se", "8f", 0, 0.3768, 0.5421]], "relaxed_in": "r²SCAN+rVV10", "starting_structure": "a measured one from the Crystallography Open Database"}, "values": {"electronic_permittivity": 5.47, "refractive_index": 2.34, "principal_refractive_indices": [2.085, 2.421, 2.489], "birefringence": 0.404, "reflectance_below_the_gap": 0.161, "electronic_polarisability_Å3_per_formula_unit": 26.8, "electronic_permittivity_tensor": [[5.86, 0, 0], [0, 4.35, 0], [0, 0, 6.19]], "born_charges_e": [{"site": "Cs", "mean": 1.46, "tensor": [[1.13, 0, 0], [0, 1.94, 0], [0, 0, 1.33]]}, {"site": "Gd", "mean": 3.55, "tensor": [[4.42, 0, 0], [0, 1.69, 0.4], [0, 0.65, 4.52]]}, {"site": "Hg", "mean": 1.72, "tensor": [[2.12, 0, 0], [0, 0.99, 0], [0, 0, 2.05]]}, {"site": "Se1", "mean": -2.43, "tensor": [[-2.58, 0, 0], [0, -1.35, 0], [0, 0, -3.36]]}, {"site": "Se2", "mean": -2.15, "tensor": [[-2.55, 0, 0], [0, -1.64, 0], [0, 0.19, -2.27]]}]}, "ground_state": {"method": "r²SCAN+rVV10", "program": "dft", "energy_above_hull_meV_per_atom": 0, "magnetic_order": "antiferromagnetic"}, "notes_on_the_results": {"notes": ["Those differ slightly, which adds to the error of any difference between the runs, and can by itself fail a check.", "The field's first k-mesh was too coarse, so HSE06's response is from a finer one."]}, "run_times": {"this_property": ["HSE06 single point (24 atoms, 8 k-points, spin-polarised): 58 s on 16 vCPUs (AMD EPYC).", "HSE06 DFPT permittivity and Born charges with their ground state (24 atoms, 8 k-points, spin-polarised): 76 min on 32 vCPUs (AMD EPYC).", "PBEsol single point (24 atoms, 12 k-points, spin-polarised): 22 s on 4 vCPUs (AMD EPYC).", "PBEsol single point (24 atoms, 60 k-points, spin-polarised): 25 s on 16 vCPUs (AMD EPYC).", "PBEsol single point with band energies, 2 runs (24 atoms, 60 k-points, spin-polarised): 53 s (bands at 30 k-points) and 60 s (bands at 51 k-points) on 16 vCPUs (AMD EPYC).", "PBEsol DFPT permittivity and Born charges with their ground state (24 atoms, 8 k-points, spin-polarised): 6.7 min on 16 vCPUs (AMD EPYC).", "PBEsol DFPT permittivity and Born charges with their ground state (24 atoms, 36 k-points, further k-points of its own for the field's response, spin-polarised): 4.0 min on 16 vCPUs (AMD EPYC).", "HSE06 DFPT permittivity and Born charges with their ground state (24 atoms, 24 k-points, further k-points of its own for the field's response, spin-polarised): 51 min on 32 vCPUs (AMD EPYC).", "Together these used 72 vCPU-hours."]}}